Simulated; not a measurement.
{"formula": "Zr4Pt2O", "space_group": "Fd-3m", "property": "optical response and colour of a metal", "method": {"name": "r²SCAN", "program": "dft", "known_error": "In our tests on 21 metals, its reflectance near 633 nm missed the measured one by 4 percentage points in the median, but by 19 to 28 in copper, TiN and AuAl₂, and in an earlier test by 38 in VN."}, "notes": ["The spectrum is that of independent particles, without local fields or spin–orbit coupling. The free electrons' damping isn't calculated, but taken as 0.1 eV. The transitions between bands are smeared by 0.1 eV, and their lifetimes, which would smooth peaks and dips, are left out.", "A reflectance is a flat surface's at normal incidence, and the colour is that of its mirror reflection in daylight. They and ε are means over polarisations. The film is free-standing and has that mean ε, and the sunlight is AM1.5G. The sphere is far smaller than the wavelength, and a value for a range is a mean over photon energy. The dip is the lowest clear local minimum from 390 to 750 nm, and its place is only rough.", "The lowest plasmon is taken as the first energy at which ε₁ rises through zero with an ε₂ under 2, or under 5 if that zero is sharp. The strongest peak of energy loss can lie far higher. Over 8 eV ε₁ often grazes zero, so the plasmon can be many eV wide, and another zero could have counted. Its energy hasn't been tested against measurement."], "values": {"unscreened_plasma_energy_of_free_electrons_eV": 1.49, "lowest_plasmon_eV": 14.22, "interband_onset_eV": null, "reflectance_percent": {"450 nm": 46, "550 nm": 44, "633 nm": 50, "650 nm": 49}, "permittivity_at_633_nm": {"ε1": 5.0, "ε2": 19}, "dip_in_reflectance": {"wavelength_nm": 530, "reflectance_percent": 44}, "interband_ε2": {"0.5 eV": 56, "0.75 eV": 37, "1 eV": 32, "1.25 eV": 28, "1.5 eV": 25, "2 eV": 19, "3 eV": 15, "5 eV": 9.4}, "colour_CIELAB": {"L*": 73, "a*": 4, "b*": -1, "C*": 4}, "sunlight_absorbed_by_an_opaque_piece_percent": 48, "daylight_through_a_10_nm_film_percent": 28, "absorption_of_a_small_sphere_in_water_um2_per_um3": {"400 to 700 nm": 13, "700 to 1350 nm": 5.3}, "mean_interband_ε2_from_800_to_2500_nm": 33}, "structure": {"origin_choice": 2, "cell": {"a": 12.53}, "sites": [["Zr", "16c", 0, 0, 0], ["Zr", "48f", 0.4393, 0.125, 0.125], ["Pt", "32e", 0.221, 0.221, 0.221], ["O", "16d", 0.5, 0.5, 0.5]], "relaxed_in": "r²SCAN", "starting_structure": "a guess, made by putting other elements into another crystal's structure, and relaxing or resizing it with learned potentials"}, "ground_state": {"method": "r²SCAN", "program": "dft", "energy_above_hull_meV_per_atom": 12, "magnetic_order": "none"}, "notes_on_the_results": {"notes": ["The mean ε₁ first rises through zero at 0.57 eV, but with an ε₂ of 47 that is too damped to count as a plasmon. The lowest zero that is sharp, or has little loss, is the plasmon at 14.22 eV.", "The mean ε₂ of the transitions between bands is already over 1 at 0.3 eV, the lowest energy that is looked at, so no onset is given. A clear window, in which it stays under 1 just above the plasmon, is looked for only where the plasmon lies under 5 eV.", "The absorption of a small sphere of it in water has no strong, clear peak between 0.5 and 5 eV, but rises to 56 μm² per μm³ by 5 eV. The sphere's plasmon needs ε₁ near −3.5 and a small ε₂."]}, "run_times": {"this_property": ["r²SCAN single point with independent-particle optics (28 atoms, 5×5×5 k-mesh, 445 bands, k·p interpolation between the k-points): 5.4 min on 4 vCPUs (Intel Xeon)."]}}